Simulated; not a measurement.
{"formula": "Cd3(TeO3)2Cl2", "space_group": "C2/m", "property": "effective masses", "method": {"name": "r²SCAN+rVV10 without spin–orbit coupling or phonons, as the bare bands' conductivity masses, averaged over each edge's carriers at 300 K", "program": "The DFT code and BoltzTraP2 26.3.1", "known_error": "In our tests against HSE06 with spin–orbit coupling, r²SCAN's mean masses were 8% off for the electrons of 12 semiconductors and 13% off for the holes of nine, which were mostly too light."}, "notes": ["A carrier's mass is the harmonic mean over directions.", "The distance to the next band is the least at one k-point, among the states within 0.1 eV of the edge.", "Spin–orbit coupling on its heavy atoms can change the masses markedly.", "Coordinates of k are in the reciprocal axes of the conventional cell.", "The remaining notes are on the crystal's structure and ground state.", "The gap in r²SCAN+rVV10 is typically 20 to 30% too narrow, by our tests."], "caution": "The crystal's structure or ground state is in some doubt; see the notes after the results.", "values": {"electron_mass_mₑ": 0.79, "electron_masses_by_direction_mₑ": {"at 14° from the normal to the bc plane": 0.36, "at 14° from c": 1.6, "along b": 2.8}, "electron_density_of_states_mass_mₑ": 1.8, "effective_density_of_conduction_states_at_300_K_per_cm3": 5.8e+19, "conduction_bottom_at": "near k = (0.17, 0, −0.19)", "distance_to_the_next_conduction_band_eV": 0.47, "hole_mass_mₑ": 1.3, "hole_masses_by_direction_mₑ": {"along b": 0.95, "at 5° from [10−1]": 1.1, "at 22° from the normal to the ab plane": 2.4}, "hole_density_of_states_mass_mₑ": 2.1, "effective_density_of_valence_states_at_300_K_per_cm3": 7.4e+19, "valence_top_at": "near k = (0, 0.44, 0)", "distance_to_the_next_valence_band_eV": 0.32}, "structure": {"cell": {"a": 10.183, "b": 6.916, "c": 7.638, "beta": 116.83}, "sites": [["Cd", "2a", 0, 0, 0], ["Cd", "4i", 0.4677, 0, 0.2176], ["Te", "4i", 0.1522, 0, 0.7151], ["Cl", "4i", 0.2983, 0, 0.3947], ["O", "4i", 0.3525, 0, 0.8794], ["O", "8j", 0.0825, 0.1866, 0.8322]], "relaxed_in": "r²SCAN+rVV10", "starting_structure": "a calculated one, made by putting other elements into a structure from the Materials Project or the Crystallography Open Database and relaxing it with the learned potential PET-OMat"}, "ground_state": {"method": "r²SCAN+rVV10", "program": "dft", "energy_above_hull_meV_per_atom": 52, "magnetic_order": "none"}, "notes_on_the_results": {"notes": ["The remaining notes are on the crystal's structure and ground state.", "The crystal's relaxation moved far from the starting structure.", "The crystal's strongest bonds, judged by their lengths, formed layers before its relaxation, and now form a three-dimensional network."]}, "run_times": {"this_property": ["r²SCAN+rVV10 single point with band energies, 6 runs (13 atoms, 45 k-points): from 10 s (bands at 65 k-points) to 47 s (bands at 282 k-points) on 16 vCPUs, summing to 2.7 min.", "r²SCAN+rVV10 single point with band energies (13 atoms, 45 k-points, bands at 2 k-points): 10 s on 4 vCPUs (Intel Xeon).", "BoltzTraP2, band interpolation and Boltzmann transport (13 atoms, 3 bands, 691 irreducible k-points): 26 s on 4 vCPUs (AMD EPYC).", "Together these used 46 vCPU-minutes."]}}